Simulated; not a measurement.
{"formula": "(H3O)NO3", "space_group": "Pna2_1", "property": "Bader charges", "method": {"name": "r²SCAN+rVV10, with Bader's analysis of the density", "program": "our DFT code", "known_error": "In our tests on over 100 crystals, our DFT code's and VASP's mean charges of an element differed by 0.01 e in the median, and by about 0.3 e at most, in perchlorates, where our DFT code's match a calculation with all the electrons."}, "notes": ["Sites are numbered by element in the order of the structure's list, and are given only where an element's atoms differ by 0.05 e or more.", "A Bader charge is not an oxidation state: in a salt it's usually smaller, and in an alloy it also counts how the atoms share the space.", "Our own script averages the atoms' charges, and gives any maximum of the density on a bond between two like atoms of a non-metal or metalloid to those atoms.", "The remaining notes are on the crystal's structure and ground state.", "In a crystal of molecules, the gap in r²SCAN+rVV10 was typically 35 to 45% narrower than by G₀W₀ in our tests."], "caution": "The crystal's structure or ground state is in some doubt; see the notes after the results.", "structure": {"cell": {"a": 6.065, "b": 8.47, "c": 5.391}, "sites": [["N", "4a", 0.201, 0.0927, 0], ["H", "4a", 0.0823, 0.2468, 0.3237], ["H", "4a", 0.1109, 0.3621, 0.5716], ["H", "4a", 0.1182, 0.1695, 0.6063], ["O", "4a", 0.0473, 0.2585, 0.5076], ["O", "4a", 0.1081, 0.222, 0.04], ["O", "4a", 0.2141, 0.04, 0.7832], ["O", "4a", 0.2188, 0.5156, 0.6766]], "relaxed_in": "r²SCAN+rVV10", "starting_structure": "a calculated one from the Materials Project"}, "values": {"mean_charges_e": {"N": 0.89, "H": 0.67, "O": -0.73}, "charges_of_unlike_sites_e": {"O1": -1.25, "O2": -0.55, "O3": -0.55, "O4": -0.55}, "mean_basin_volumes_Å3": {"N": 5.6, "H": 1.3, "O": 15.0}}, "ground_state": {"method": "r²SCAN+rVV10", "program": "our DFT code", "energy_above_hull_meV_per_atom": 0, "magnetic_order": "none"}, "notes_on_the_results": {"notes": ["The remaining notes are on the crystal's structure and ground state.", "Learned potentials relaxed some other structures of this formula and put them higher, and DFT didn't calculate them, so one may still be lower."]}, "run_times": {"this_property": ["Our DFT code, r²SCAN+rVV10 single point with Bader charges (32 atoms, 144 k-points): 14 s on 16 vCPUs (AMD EPYC)."]}}